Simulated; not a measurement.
{"formula": "La2(SeO4)3", "space_group": "R-3c", "property": "electric field gradients and quadrupole couplings", "method": {"name": "r²SCAN", "program": "dft", "known_error": "In our tests on 74 crystals, 83 quadrupole couplings of various elements lay typically 10% from the measured ones, and within 25% four times in five, though small ones can be far off."}, "notes": ["The gradients are for atoms at rest. Vzz is the tensor's principal value of largest size. A coupling is the size of eQVzz/h, for the isotope's tabulated quadrupole moment Q (Stone, IAEA, INDC(NDS)-0833, 2021). A site's number counts its element's sites in the structure's order.", "The remaining notes are on the crystal's structure and ground state.", "The gap in r²SCAN is typically 20 to 30% too narrow, by our tests."], "caution": "The crystal's structure or ground state is in some doubt; see the notes after the results.", "values": {"sites": {"La": {"Vzz_1e21_V_per_m2": 2.34, "asymmetry": 0.0, "Vzz_axis": "along c", "isotope": "139La", "quadrupole_coupling_size_MHz": 11.7, "highest_NQR_line_MHz": 2.5}, "Se": {"Vzz_1e21_V_per_m2": 0.84, "asymmetry": 0.12}, "O1": {"Vzz_1e21_V_per_m2": 17.3, "asymmetry": 0.01, "isotope": "17O", "quadrupole_coupling_size_MHz": 10.7, "highest_NQR_line_MHz": 3.21}, "O2": {"Vzz_1e21_V_per_m2": 17.3, "asymmetry": 0.0, "isotope": "17O", "quadrupole_coupling_size_MHz": 10.7, "highest_NQR_line_MHz": 3.21}}}, "structure": {"cell": {"a": 10.018, "c": 25.854}, "sites": [["La", "12c", 0, 0, 0.1426], ["Se", "18e", 0.2806, 0, 0.25], ["O", "36f", 0.0338, 0.2161, 0.9065], ["O", "36f", 0.0323, 0.2033, 0.1992]], "relaxed_in": "r²SCAN", "starting_structure": "a guess, made by putting other elements into another crystal's structure, and relaxing or resizing it with learned potentials"}, "ground_state": {"method": "r²SCAN", "program": "dft", "energy_above_hull_meV_per_atom": 31, "magnetic_order": "none"}, "notes_on_the_results": {"notes": ["The remaining notes are on the crystal's structure and ground state.", "The crystal lies 31 meV per atom above another structure of this formula, one built by analogy with a form of Pr₂S₃O₁₂, in space group C2/c."]}, "run_times": {"this_property": ["r²SCAN single point with electric field gradients (34 atoms, 4×4×4 k-mesh): 13 s on 16 vCPUs (AMD EPYC)."]}}